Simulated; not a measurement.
{"material": "amorphous Hf₀.₇Si₀.₃O₁.₄₅N₀.₃₆ on GaN", "family": "amorphous insulators on GaN and silicon carbide", "design": {"channel": "GaN", "host": "Hf", "guest": "Si", "share": 0.3, "nitrogen": 0.2}, "what": "one cell of amorphous Hf₀.₇Si₀.₃O₁.₄₅N₀.₃₆", "formula": "Hf26N14O53Si11", "method": "Quenched from the melt with the learned potential PET-MAD, which also gave the vibrations, and relaxed with its cell in r²SCAN (our DFT code). The gap with vibrations is from one snapshot, so its difference from the gap at rest is noisy. A gap is at Γ. It passes over one filled level for every 20 anions, and up to as many empty ones that are spread over fewer than ten atoms. The optical permittivity is from r²SCAN in VASP.", "check_against_measurements": {"summary": "Barriers for holes were compared with 18 photoemission values from three groups, mostly of simple oxides on GaN. A change of insulator within one group's values was 0.63 eV off, against 1.03 eV for predicting no change, but among the metal oxides alone it was hardly better than predicting no change. Barriers for electrons failed the same check (1.6 eV off, no better than no change), and oxynitrides, the interface's own dipole and the other properties are unchecked.", "properties": {"barrier for holes": {"bar": "missed, with an error in a change of 0.63 eV, where 0.5 was allowed and predicting no change gives 1.03", "least_change_taken_as_resolved": "0.65 eV"}}, "failed": {"barrier for electrons": "an error in a change of 1.63 eV, against a bar of 0.50 and 1.60 for predicting no change"}}, "known_limit": "Against 12 measured cases on GaN and SiC, ten of this method's conduction edges were within about 0.8 eV, as often high as low. MgO's was about 3 eV too low, and that of an oxide of Al and Ti 1.5 eV too high. So a change in the barrier for electrons between insulators was no better than predicting none.", "caveats": ["By our own rule, a cell is partly crystallised if its cations' strongest Bragg peak is over half a perfect crystal's. Glassy ones have 0.15 to 0.4 of it, and some lie between.", "The hybrid's gaps of these glasses can miss those of real films by about 2 eV either way. Silica's is 9.9 eV against a measured 8.9 (Afanas'ev and Stesmans, 2000), and MgO's barriers on GaN are 2.3 eV for holes and 0.1 for electrons, against a measured 1.2 and 2.8 (Supardan and colleagues, 2019)."], "quench_ps": 13.8, "partly_crystallised": false, "density_g_cm3": 7.7, "optical_permittivity_zz": 4.242, "gap_ev": {"r2scan": 3.732, "hse06": 4.661, "dielectric_dependent_pbe0": 5.291, "dielectric_dependent_pbe0_with_vibrations": 4.728}, "cations": {"Hf": {"anions_around": 6.231, "median_bond_angstrom": 2.131}, "Si": {"anions_around": 4.0, "median_bond_angstrom": 1.661}}, "largest_force_left_ev_angstrom": 0.033, "structure_from_learned_potential": {"lattice_angstrom": [[10.975, 0.0, 0.0], [0.0, 10.975, 0.0], [0.0, 0.0, 10.975]], "sites_fractional": [["N", 0.3532, 0.9042, 0.0911], ["O", 0.4176, 0.4932, 0.7926], ["Hf", 0.3227, 0.8564, 0.2762], ["O", 0.8948, 0.8526, 0.8273], ["Hf", 0.125, 0.9677, 0.4792], ["Si", 0.1754, 0.1162, 0.7368], ["O", 0.7233, 0.0329, 0.9553], ["O", 0.9878, 0.4159, 0.2212], ["Si", 0.6359, 0.9766, 0.0568], ["O", 0.7647, 0.5513, 0.1755], ["O", 0.9612, 0.3306, 0.9453], ["O", 0.9282, 0.3722, 0.6492], ["Hf", 0.1025, 0.4015, 0.0382], ["O", 0.4667, 0.5102, 0.2062], ["O", 0.6372, 0.6449, 0.5195], ["Hf", 0.9143, 0.2122, 0.5616], ["Hf", 0.8487, 0.4842, 0.3344], ["N", 0.3779, 0.3888, 0.035], ["Si", 0.5075, 0.0929, 0.2521], ["O", 0.5456, 0.0775, 0.11], ["Hf", 0.9619, 0.6786, 0.9161], ["O", 0.4974, 0.2203, 0.8428], ["Hf", 0.2362, 0.9887, 0.9607], ["Hf", 0.2764, 0.6548, 0.515], ["O", 0.2752, 0.3213, 0.6668], ["Si", 0.8612, 0.8918, 0.552], ["O", 0.1324, 0.7322, 0.88], ["O", 0.3587, 0.8788, 0.8573], ["Si", 0.9819, 0.6855, 0.4415], ["O", 0.6335, 0.1401, 0.3283], ["O", 0.5833, 0.7295, 0.7673], ["Si", 0.4201, 0.8128, 0.9854], ["O", 0.4318, 0.5608, 0.5211], ["Hf", 0.0987, 0.618, 0.2217], ["O", 0.1132, 0.9754, 0.7847], ["O", 0.4729, 0.9713, 0.3311], ["Hf", 0.817, 0.0433, 0.2958], ["Hf", 0.5942, 0.3051, 0.4671], ["O", 0.7138, 0.9351, 0.177], ["O", 0.7355, 0.3355, 0.0641], ["O", 0.8983, 0.1634, 0.1734], ["Hf", 0.3218, 0.2332, 0.5192], ["Hf", 0.1064, 0.413, 0.7108], ["N", 0.4951, 0.1598, 0.5532], ["Hf", 0.7917, 0.7524, 0.1977], ["O", 0.1632, 0.9953, 0.2992], ["N", 0.1573, 0.7866, 0.2051], ["Hf", 0.6149, 0.1888, 0.7199], ["N", 0.244, 0.0622, 0.6055], ["O", 0.9777, 0.5477, 0.7865], ["N", 0.3889, 0.6597, 0.9901], ["N", 0.1867, 0.4436, 0.875], ["Si", 0.9619, 0.9789, 0.7926], ["Hf", 0.3391, 0.3516, 0.2166], ["O", 0.3716, 0.6946, 0.3396], ["O", 0.9182, 0.0046, 0.6445], ["N", 0.8821, 0.5871, 0.5055], ["O", 0.737, 0.198, 0.5541], ["O", 0.3916, 0.178, 0.2482], ["Hf", 0.0402, 0.2485, 0.2856], ["O", 0.5894, 0.3813, 0.6316], ["O", 0.9729, 0.1007, 0.413], ["O", 0.7321, 0.5585, 0.7052], ["Hf", 0.837, 0.1988, 0.9881], ["Hf", 0.3532, 0.323, 0.8603], ["N", 0.9271, 0.665, 0.2954], ["O", 0.1656, 0.2635, 0.1475], ["O", 0.6687, 0.4481, 0.3727], ["O", 0.0401, 0.5791, 0.0508], ["O", 0.8122, 0.5342, 0.945], ["Hf", 0.2672, 0.6188, 0.8355], ["N", 0.9924, 0.8287, 0.5004], ["Hf", 0.8317, 0.4317, 0.7946], ["Hf", 0.594, 0.0033, 0.5075], ["O", 0.1172, 0.6196, 0.4194], ["Hf", 0.3538, 0.8937, 0.6518], ["N", 0.2488, 0.1515, 0.868], ["Hf", 0.5337, 0.5709, 0.6777], ["O", 0.8332, 0.7555, 0.0278], ["O", 0.5714, 0.861, 0.9805], ["O", 0.4244, 0.3502, 0.4028], ["Si", 0.7238, 0.481, 0.0522], ["O", 0.181, 0.2589, 0.4029], ["O", 0.791, 0.7854, 0.6362], ["Si", 0.452, 0.5272, 0.0539], ["O", 0.4917, 0.8673, 0.5531], ["O", 0.0667, 0.2055, 0.6864], ["O", 0.344, 0.7118, 0.6872], ["N", 0.7664, 0.9463, 0.4475], ["O", 0.7575, 0.2634, 0.8188], ["O", 0.1844, 0.5584, 0.6472], ["N", 0.2534, 0.8416, 0.4943], ["Hf", 0.5365, 0.5996, 0.3574], ["O", 0.0901, 0.9836, 0.0649], ["O", 0.9088, 0.3211, 0.4119], ["Hf", 0.6904, 0.8635, 0.8076], ["O", 0.9349, 0.9106, 0.2361], ["O", 0.5915, 0.524, 0.0041], ["N", 0.6413, 0.0012, 0.7008], ["Si", 0.7677, 0.6424, 0.5861], ["O", 0.9345, 0.092, 0.8751], ["O", 0.6277, 0.7233, 0.2726], ["Si", 0.0785, 0.916, 0.1948], ["O", 0.2165, 0.4862, 0.203]]}, "structure_after_r2scan": {"lattice_angstrom": [[11.14, -0.227, -0.477], [-0.227, 10.346, 0.187], [-0.477, 0.187, 11.244]], "sites_fractional": [["N", 0.3395, 0.9061, 0.0839], ["O", 0.4135, 0.5117, 0.7888], ["Hf", 0.3015, 0.8521, 0.2643], ["O", 0.8876, 0.8578, 0.8316], ["Hf", 0.1449, 0.0006, 0.4709], ["Si", 0.1844, 0.1061, 0.7292], ["O", 0.7356, 0.0381, 0.9742], ["O", 0.995, 0.4064, 0.2993], ["Si", 0.6371, 0.9922, 0.0625], ["O", 0.7594, 0.5463, 0.1697], ["O", 0.979, 0.3401, 0.9498], ["O", 0.9465, 0.3708, 0.659], ["Hf", 0.1396, 0.4146, 0.0243], ["O", 0.4718, 0.5074, 0.2028], ["O", 0.6353, 0.6351, 0.524], ["Hf", 0.9066, 0.2072, 0.5646], ["Hf", 0.8329, 0.4773, 0.3346], ["N", 0.3545, 0.3886, 0.0357], ["Si", 0.5003, 0.0905, 0.2258], ["O", 0.542, 0.0958, 0.0911], ["Hf", 0.969, 0.6985, 0.9358], ["O", 0.4931, 0.2283, 0.8284], ["Hf", 0.2065, 0.9585, 0.9553], ["Hf", 0.2874, 0.6907, 0.5136], ["O", 0.2876, 0.326, 0.6678], ["Si", 0.8672, 0.8917, 0.5437], ["O", 0.1438, 0.7633, 0.907], ["O", 0.3648, 0.8799, 0.8615], ["Si", 0.9833, 0.6925, 0.4404], ["O", 0.6184, 0.1461, 0.3156], ["O", 0.606, 0.6985, 0.7795], ["Si", 0.4183, 0.8217, 0.9946], ["O", 0.4219, 0.5645, 0.527], ["Hf", 0.0881, 0.6035, 0.2392], ["O", 0.0973, 0.9725, 0.7711], ["O", 0.4783, 0.9513, 0.2974], ["Hf", 0.8127, 0.0799, 0.3038], ["Hf", 0.6219, 0.2815, 0.4614], ["O", 0.7028, 0.9524, 0.1907], ["O", 0.7521, 0.3195, 0.0739], ["O", 0.9191, 0.1683, 0.1765], ["Hf", 0.3615, 0.2351, 0.5379], ["Hf", 0.1305, 0.4133, 0.6884], ["N", 0.5094, 0.1101, 0.5443], ["Hf", 0.7849, 0.7599, 0.1961], ["O", 0.128, 0.0296, 0.2771], ["N", 0.129, 0.7902, 0.2002], ["Hf", 0.6221, 0.1788, 0.7374], ["N", 0.2759, 0.056, 0.6266], ["O", 0.9713, 0.5937, 0.7996], ["N", 0.3932, 0.6596, 0.9902], ["N", 0.1891, 0.4558, 0.8542], ["Si", 0.953, 0.989, 0.7836], ["Hf", 0.3452, 0.3487, 0.222], ["O", 0.3631, 0.6888, 0.3306], ["O", 0.9003, 0.0112, 0.6414], ["N", 0.8807, 0.5817, 0.4981], ["O", 0.7387, 0.2144, 0.6038], ["O", 0.3793, 0.1622, 0.2243], ["Hf", 0.0719, 0.233, 0.2813], ["O", 0.5476, 0.3501, 0.6179], ["O", 0.9779, 0.121, 0.4178], ["O", 0.7396, 0.522, 0.6889], ["Hf", 0.8582, 0.197, 0.9941], ["Hf", 0.3521, 0.3191, 0.861], ["N", 0.9216, 0.6651, 0.2949], ["O", 0.1662, 0.2608, 0.1414], ["O", 0.6572, 0.4516, 0.3784], ["O", 0.0415, 0.568, 0.0612], ["O", 0.8052, 0.5319, 0.9434], ["Hf", 0.2778, 0.6463, 0.821], ["N", 0.9995, 0.8458, 0.4958], ["Hf", 0.8631, 0.434, 0.8055], ["Hf", 0.578, 0.9621, 0.4577], ["O", 0.1186, 0.6326, 0.4263], ["Hf", 0.4268, 0.9319, 0.6807], ["N", 0.2406, 0.1471, 0.8673], ["Hf", 0.54, 0.5444, 0.6732], ["O", 0.8101, 0.7679, 0.0225], ["O", 0.5701, 0.8605, 0.0021], ["O", 0.441, 0.3365, 0.3948], ["Si", 0.7235, 0.4694, 0.0462], ["O", 0.2131, 0.2148, 0.4165], ["O", 0.8054, 0.776, 0.6238], ["Si", 0.4525, 0.5223, 0.0533], ["O", 0.4905, 0.835, 0.5461], ["O", 0.0834, 0.1924, 0.6487], ["O", 0.3331, 0.757, 0.6804], ["N", 0.7653, 0.9647, 0.4473], ["O", 0.7528, 0.2764, 0.8417], ["O", 0.1873, 0.5841, 0.6422], ["N", 0.259, 0.8749, 0.4389], ["Hf", 0.5289, 0.5967, 0.366], ["O", 0.06, 0.9793, 0.0479], ["O", 0.809, 0.2726, 0.403], ["Hf", 0.6939, 0.8393, 0.8534], ["O", 0.9153, 0.9183, 0.2329], ["O", 0.5832, 0.4953, 0.0059], ["N", 0.6015, 0.9795, 0.7589], ["Si", 0.7736, 0.6272, 0.5817], ["O", 0.9269, 0.1131, 0.8504], ["O", 0.6375, 0.7198, 0.2895], ["Si", 0.051, 0.9272, 0.1868], ["O", 0.2157, 0.479, 0.2161]]}, "run_times": ["r²SCAN and HSE06 on the channel's crystal in our DFT code (4 atoms): 11 s on 16 vCPUs (Intel Xeon).", "melt, quench and vibrations of the glass with PET-MAD, 6 runs (104 atoms): 2,120 to 2,513 s each on 4 vCPUs (AMD EPYC).", "r²SCAN relaxation of the glass in our DFT code, 6 runs (104 atoms): 270 to 1,382 s each on 16 vCPUs (Intel Xeon).", "levels of the glass in our DFT code, once with HSE06 and twice with dielectric-dependent PBE0, 6 runs (104 atoms): 652 to 1,276 s each on 16 vCPUs (Intel Xeon).", "melt and quench of the insulator on the channel with PET-MAD, 10 runs (289 atoms): 601 to 1,875 s each on 16 vCPUs (AMD EPYC, Intel Xeon).", "r²SCAN relaxation of the stack in our DFT code, 10 runs (379 atoms): 541 to 1,577 s each on 16 vCPUs (Intel Xeon)."]}